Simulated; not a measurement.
{"step": "P2* → 2 P*", "face": "CsCl-type RuSi(110)", "about": "Part of a survey of atoms and small clusters of C, B, Si and P, some with N or O, which a precursor or co-reactant might leave in the thermal atomic layer deposition of RuSi on itself. The slab was cut from the crystal at rev-vdW-DF2's lattice (a = 2.931 Å), and is 6.3 Å thick, with its lowest 50% of atoms held and Ru and Si outermost. In rev-vdW-DF2 it had the lowest surface energy of 8 endings of 5 low-index faces that aren't polar, each in its smallest cell, at chemical potentials midway between those of the film's equilibria with its two neighbouring solids. In rev-vdW-DF2's tests of this slab with Cl, CO and an adatom, a finer k-mesh than the energies' moved an energy of adsorption by up to 0.03 eV (1.5%), a wider cell (where the site was the same) by 0.02 eV (1.1%), and more held layers by 0.04 eV (2.2%), where the percentages are of those energies' mean size. The film is taken to be this form of the crystal, though it may grow in another, or be amorphous.", "method": "Plane-wave PAW DFT in our DFT code. rev-vdW-DF2 made the structures and vibrations, from starts that learned potentials proposed, and r²SCAN+rVV10, optB88-vdW and RPBE are single points on those structures. optB88-vdW is close kin to rev-vdW-DF2, so their agreement shows little, and RPBE has no dispersion, so it binds large fragments too weakly. A star marks what is adsorbed. Each fragment is alone in its cell on a clean face, where a film that grows is crowded and rough. Energies are electronic, with no zero-point energy unless they say so. The slab is Ru32Si32, with its lowest 32 atoms held, in a cell of 0.97 nm² by 20 Å, with a dipole correction. Its k-mesh is 2×2 shifted for structures and 3×3 for energies, which are extrapolated from a Gaussian smearing of 0.2 eV. Each energy had a search for lower electronic states. rev-vdW-DF2's also tested for a magnet, and the other methods have spin only where it found one. Wavenumbers are with the slab held still, so by the reduced mass the stretch of a bond to one of its atoms is too low, by up to about half where that atom is much the lighter. Reactants and products are each at their lowest found, and apart, from runs that aren't among those timed here. Atoms count as bonded within 1.22 times the sum of their covalent radii plus 0.1 Å, and hollows of different stacking aren't told apart.", "search": "The learned potential PET-MAD began 18 scans and 40 guesses with the bonds half made, and refined the lowest, which it also tried at 24 other places. Another learned potential climbed from 32 copies of the lowest tops. DFT tried 3 of the lowest paths, and a lower one may exist. Moves between sites and conformers are taken to be faster than the step. One calculator jumped between all these structures, which is the likely cause of any warning on its trajectory's energy.", "known_errors": ["Against 15 barriers of small molecules on Ru, Rh, Ir and NiAl, derived from measurements (three are those of functionals that match molecular beams, one of them RPBE), the mean absolute error was 0.41 eV (46% of the mean size) in rev-vdW-DF2, 0.50 (55%) in r²SCAN+rVV10, 0.35 (39%) in optB88-vdW and 0.16 (18%) in RPBE. On average rev-vdW-DF2 put the 7 from the gas 0.56 eV (77%) too low, the 5 splittings on the surface 0.29 eV (31%) too low and the 3 recombinations 0.28 eV (22%) too high. In rev-vdW-DF2, 29 differences between them of over 0.2 eV (0.87 on average) were 58% off, and 86% had the right sign. So rev-vdW-DF2 missed our pass mark (0.2 eV and 25%, with differences under 50% off and 85% right in sign). RPBE met it. Trends between faces are barely tested. No measured case had a halogen, a precursor or a large ligand, or was on Mo or a silicide.", "No measured case had B, Si, P, a bare cluster or a C–C scission, and the error in an energy of formation grows with each atom.", "A random 162 steps were searched again on PET-MAD alone, about three times as hard and from another seed. In rev-vdW-DF2 its top was over 0.1 eV lower (about 14% of a typical barrier) in 24, and that much higher in 11. Only 10 of the lower ones were converged saddles that lead to the products, and those were at most 0.5 eV lower.", "As a test of the program alone, VASP made r²SCAN+rVV10 single points on the same structures for 1099 steps of smaller fragments without spin. Its barriers differed from our DFT code's by a mean 0.004 eV (0.6% of their mean size), and by at most 0.03."], "outcome": "The top is a saddle that was converged on DFT's forces, with a negative curvature along its mode. DFT relaxations from its two sides gave the structures before and after it. Those could stop at 0.05 eV/Å, so either may be a shelf and no true minimum.", "top_above_the_reactants_eV": {"rev-vdW-DF2": 0.44, "r²SCAN+rVV10": 0.52, "optB88-vdW": 0.41, "RPBE": 0.51, "range": "0.11 eV, 23% of their mean size (0.11 eV without RPBE)"}, "reaction_energy_eV": {"rev-vdW-DF2": 0.05, "r²SCAN+rVV10": 0.07, "optB88-vdW": -0.02, "RPBE": 0.18, "range": "0.20 eV, of values near zero (0.09 eV without RPBE)", "signs": "too near zero to tell"}, "rates": {"about": "By transition-state theory, at kT/h over the highest in free energy of the top and the two sides, with no tunnelling, diffusion or count of equivalent paths. Where two fragments meet, a constant is per site, and is to be multiplied by both coverages. The adsorbate's atoms vibrate harmonically on a rigid slab, with imaginary modes and those under 50 cm⁻¹ raised to that, which understates the entropy of what is loosely bound.", "°C": [200, 300, 400], "forward": {"rev-vdW-DF2_zero_point_change_to_the_top_eV": -0.01, "rev-vdW-DF2_prefactor_over_the_top_at_300_°C_per_s": "3.6e+12", "log10_rate_constant_per_s": {"rev-vdW-DF2": [8.0, 8.8, 9.4], "r²SCAN+rVV10": [7.1, 8.0, 8.7], "optB88-vdW": [8.3, 9.1, 9.6], "RPBE": [7.2, 8.1, 8.8], "range": [1.2, 1.1, 0.9], "range_without_RPBE": [1.2, 1.1, 0.9]}}, "backward": {"rev-vdW-DF2_zero_point_change_to_the_top_eV": -0.01, "rev-vdW-DF2_prefactor_over_the_top_at_300_°C_per_s": "5.4e+12", "log10_rate_constant_per_s": {"rev-vdW-DF2": [8.7, 9.4, 10.0], "r²SCAN+rVV10": [8.0, 8.9, 9.5], "optB88-vdW": [8.3, 9.1, 9.6], "RPBE": [9.3, 9.9, 10.4], "range": [1.3, 1.0, 0.9], "range_without_RPBE": [0.7, 0.5, 0.5]}}}, "in_rev-vdW-DF2": {"apart": {"P2*": "P to 2 Ru and 1 Si (×2)", "P*": "P to 2 Ru and 1 Si"}, "along_the_path": {"before": {"eV_against_the_top_on_the_structures_mesh": -0.5, "parting_P1–P2_Å": 2.44, "bonded": "P to 2 Ru and 1 Si (×2)"}, "top": {"eV_against_the_top_on_the_structures_mesh": 0.0, "parting_P1–P2_Å": 3.54, "bonded": "P to 2 Ru and 2 Si; P to 2 Ru and 1 Si"}, "after": {"eV_against_the_top_on_the_structures_mesh": -0.23, "parting_P1–P2_Å": 4.21, "bonded": "P to 2 Ru and 1 Si (×2)"}}, "at_the_top": {"bonds_to_the_slab_Å": {"P1–Ru(s)": [2.31, 2.31], "P1–Si(s)": [2.68, 2.71], "P2–Si(s)": [2.22], "P2–Ru(s)": [2.4, 2.4]}, "bader_charge_e": -0.62, "bader_charges_e": {"P1": -0.08, "P2": -0.55}, "work_function_eV": {"clean": 5.14, "with_it": 5.19}, "d_band_centre_of_the_bonded_atoms_when_clean_eV": -1.33, "largest_move_of_a_slab_atom_Å": 0.15, "wavenumbers_cm-1": "124i 211 224 228 332 343", "structure_Å": "P1 0.00 0.00 1.72; P2 2.89 -2.04 1.63; Si(s) -1.68 1.19 -0.01; Si(s) 1.69 -1.20 -0.03; Ru(s) 0.92 1.14 -0.08; Ru(s) -0.77 -1.24 -0.08; Ru(s) 4.42 -1.33 -0.09; Ru(s) 2.73 -3.72 -0.09"}}, "run_times": ["a search for a fragment's poses with the learned potential PET-MAD (66 atoms): 101 s on 16 vCPUs (Intel Xeon).", "a search for a step's saddles with the learned potential PET-MAD (66 atoms): 340 s on 16 vCPUs (Intel Xeon).", "rev-vdW-DF2 search for a saddle and its ends in our DFT code, with the learned potential PET-MAD choosing the steps, 2 runs (66 atoms): 233 to 352 s each on 16 vCPUs (AMD EPYC, Intel Xeon).", "rev-vdW-DF2 relaxation of a slab in our DFT code (64 atoms): 22 s on 16 vCPUs (AMD EPYC).", "rev-vdW-DF2 single point on a slab in our DFT code, with a search for lower electronic states, 3 runs (64 to 66 atoms): 17 to 189 s each on 16 vCPUs (AMD EPYC).", "r²SCAN+rVV10 single point on a slab in our DFT code, with a search for lower electronic states, 2 runs (64 to 66 atoms): 80 to 117 s each on 16 vCPUs (AMD EPYC, Intel Xeon).", "optB88-vdW single point on a slab in our DFT code, with a search for lower electronic states, 2 runs (64 to 66 atoms): 28 to 36 s each on 16 vCPUs (AMD EPYC).", "RPBE single point on a slab in our DFT code, with a search for lower electronic states, 2 runs (64 to 66 atoms): 24 to 56 s each on 16 vCPUs (AMD EPYC, Intel Xeon).", "searches for saddles and their ends with a learned potential, and not DFT (66 atoms): 8 s on one shared H100.", "rev-vdW-DF2 force constants of an adsorbate by finite differences in our DFT code (66 atoms): 79 s on 16 vCPUs (AMD EPYC)."]}